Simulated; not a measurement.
{"formula": "Bi4Te3Se3", "space_group": "R3m", "property": "electric field gradients and quadrupole couplings", "method": {"name": "r²SCAN+rVV10", "program": "dft", "known_error": "These runs use's own PAW data, which differ from the ground state's."}, "notes": ["Spin–orbit coupling is left out, which can move the gradients at and beside Bi and Te. In our tests it moved some heavy elements' by next to nothing, and Bi's in Bi₂Se₃ by over half.", "The remaining notes are on the crystal's structure and ground state.", "The ground state's two gaps alone don't show whether spin–orbit coupling has inverted the bands.", "Without spin–orbit coupling, the gap in r²SCAN+rVV10 of a compound of Pb, Bi or Po can be far wider than the real one, as it is in PbTe and Bi₂Te₃.", "With spin–orbit coupling a gap in r²SCAN+rVV10 is usually too narrow, unless the bands are inverted, so it needn't be nearer the real one than the gap without."], "values": {"sites": {"Bi1": {"Vzz_1e21_V_per_m2": 1.64, "asymmetry": 0.0, "Vzz_axis": "along c", "isotope": "209Bi", "quadrupole_coupling_size_MHz": 16.7, "highest_NQR_line_MHz": 2.78}, "Bi2": {"Vzz_1e21_V_per_m2": 0.74, "asymmetry": 0.0, "Vzz_axis": "along c", "isotope": "209Bi", "quadrupole_coupling_size_MHz": 7.52, "highest_NQR_line_MHz": 1.25}, "Bi3": {"Vzz_1e21_V_per_m2": 1.48, "asymmetry": 0.0, "Vzz_axis": "along c", "isotope": "209Bi", "quadrupole_coupling_size_MHz": 15.1, "highest_NQR_line_MHz": 2.52}, "Bi4": {"Vzz_1e21_V_per_m2": 1.84, "asymmetry": 0.0, "Vzz_axis": "along c", "isotope": "209Bi", "quadrupole_coupling_size_MHz": 18.7, "highest_NQR_line_MHz": 3.12}, "Te1": {"Vzz_1e21_V_per_m2": -0.43, "asymmetry": 0.0}, "Te2": {"Vzz_1e21_V_per_m2": -0.86, "asymmetry": 0.0}, "Te3": {"Vzz_1e21_V_per_m2": -0.106, "asymmetry": 0.0}, "Se1": {"Vzz_1e21_V_per_m2": 4.18, "asymmetry": 0.0}, "Se2": {"Vzz_1e21_V_per_m2": -6.89, "asymmetry": 0.0}, "Se3": {"Vzz_1e21_V_per_m2": 3.96, "asymmetry": 0.0}}}, "structure": {"cell": {"a": 4.264, "c": 60.931}, "sites": [["Bi", "3a", 0, 0, 0], ["Bi", "3a", 0, 0, 0.1012], ["Bi", "3a", 0, 0, 0.4961], ["Bi", "3a", 0, 0, 0.6054], ["Te", "3a", 0, 0, 0.1919], ["Te", "3a", 0, 0, 0.6957], ["Te", "3a", 0, 0, 0.9095], ["Se", "3a", 0, 0, 0.3024], ["Se", "3a", 0, 0, 0.4101], ["Se", "3a", 0, 0, 0.7985]], "relaxed_in": "r²SCAN+rVV10", "starting_structure": "a calculated one from the Materials Project"}, "ground_state": {"method": "r²SCAN+rVV10", "program": "dft", "energy_above_hull_meV_per_atom": 1, "magnetic_order": "none"}, "notes_on_the_results": {"notes": ["The gradients are for atoms at rest. Vzz is the tensor's principal value of largest size. A coupling is the size of eQVzz/h, for the isotope's tabulated quadrupole moment Q (Stone, IAEA, INDC(NDS)-0833, 2021, and for Bi arXiv:2503.19488). A site's number counts its element's sites in the structure's order.", "By Löwdin's projections in the DFT code, Bi1's p orbital along the axis of Vzz holds 0.84 electrons, and the two across it 0.85 each on average; Bi3's p orbital along the axis of Vzz holds 0.84 electrons, and the two across it 0.85 each on average; Bi4's p orbital along the axis of Vzz holds 0.83 electrons, and the two across it 0.84 each on average. These counts move charge from anions to cations, so they compare only between sites with like neighbours, and to about 0.03 electron. In our tests an imbalance of under 0.2 electron followed the gradient poorly."]}, "run_times": {"this_property": ["r²SCAN+rVV10 single point with electric field gradients (10 atoms, 1,568 k-points): 1.8 min on 4 vCPUs (Intel Xeon).", "r²SCAN+rVV10 single point with electric field gradients on a coarser k-mesh as a check (10 atoms, 675 k-points): 59 s on 4 vCPUs (Intel Xeon).", "r²SCAN+rVV10 single point (10 atoms, 169 k-points): 85 s on 4 vCPUs (Intel Xeon).", "Together these used 17 vCPU-minutes."]}}